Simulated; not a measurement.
{"formula": "LiTl2AgSe2", "space_group": "Ibam", "property": "refractive index and optical absorption", "method": {"name": "r²SCAN+rVV10 by independent particles, moved to HSE06's gap, without excitons, local fields, phonons or spin–orbit coupling", "program": "dft", "known_error": "In our tests on 54 crystals with direct gaps over 1.2 eV, it missed the refractive index measured below the gap by 3% on average, while Abbe numbers were about a quarter too high, and absorption near the edge was often only half the measured."}, "notes": ["If p, d or f levels of Tl form a band edge, spin–orbit coupling mixes them, which can brighten a weak or forbidden transition, though not one that parity forbids.", "The onsets share the error of HSE06's gap. In our tests on 80 compounds of Cu or Ag, HSE06 missed the measured gap by 0.35 eV on average, and was usually too narrow.", "Coordinates of k are in the reciprocal axes of the conventional cell.", "The remaining notes are on the crystal's structure and ground state.", "r²SCAN+rVV10 puts Cu's and Ag's filled d levels too high, so such a compound's gap is typically 0.6 to 1.1 eV too narrow, and can close.", "With spin–orbit coupling a gap in r²SCAN+rVV10 is usually too narrow, so it needn't be nearer the real one than the gap without."], "caution": "Some of these results are doubtful; see the notes after them.", "values": {"refractive_index_at_long_wavelengths": 3.14, "electronic_permittivity": 9.83, "refractive_index_at_589_nm": 4.24, "refractive_index_at_589_nm_by_polarisation": {"along a": 4.46, "along b": 4.08, "along c": 4.18}, "birefringence_at_long_wavelengths": 0.184, "birefringence_at_589_nm": 0.373, "abbe_number": null, "onset_of_direct_absorption_at_1_per_μm_eV": 1.92, "onset_above_band_gap_eV": 0.7, "onset_of_direct_absorption_at_10_per_μm_eV": 2.06, "direct_absorption_at_589_nm_per_μm": 14, "efficiency_of_an_ideal_solar_cell_0.5_μm_thick_by_direct_absorption_percent": 15.8}, "structure": {"cell": {"a": 6.045, "b": 16.041, "c": 6.005}, "sites": [["Li", "4a", 0, 0, 0.25], ["Tl", "8j", 0.2314, 0.3252, 0], ["Ag", "4b", 0.5, 0, 0.25], ["Se", "8j", 0.2268, 0.0994, 0]], "relaxed_in": "r²SCAN+rVV10", "starting_structure": "a calculated one from the Alexandria database"}, "ground_state": {"method": "r²SCAN+rVV10", "program": "dft", "energy_above_hull_meV_per_atom": 15, "magnetic_order": "none"}, "notes_on_the_results": {"notes": ["Every transition is moved up by 0.28 eV, which makes the least direct gap 1.45 eV, as in HSE06. The band gap in HSE06 is 1.21 eV, and without phonons nothing is absorbed between the two.", "The transition across r²SCAN+rVV10's least direct gap, at a point near k = (0.31, 0, 0), is weak: its Kane energy 2|p|²/m is 0.10 eV, as a mean over polarisations (0.00 along a, 0.31 along b and 0.00 along c). The first transition at that point whose mean Kane energy is 1 eV or more lies 1.41 eV higher.", "Direct absorption that is under 1 per μm, but can still matter in a thick piece, begins at the least direct gap of 1.45 eV.", "The polarisations' onsets lie close together: their spread, from where one reaches 1 per μm to where all do, is 0.03 eV.", "Up to 8 eV, the mean ε₂, smoothed by 0.1 eV, has a peak of 15 at 3.2 eV.", "Light of 589 nm lies above the direct gap, so the index there is the real part of a complex one, which we haven't tested and which can change fast with the wavelength. The mean index doesn't rise from 656 nm to 486, where it is 3.94 and 3.81, so it has no Abbe number.", "Sunlight (AM1.5G) offers 39.3 mA/cm² above the band gap of 1.21 eV, of which a film 500 nm thick on a mirror, with no reflection at its front, absorbs 19.0 by direct transitions. With only the radiative loss of a perfect absorber with that gap, a film's efficiency would be 15.8%.", "Spin–orbit coupling, which is left out, narrows the least direct gap by 0.12 eV, and may move the onsets by as much."]}, "run_times": {"this_property": ["HSE06 single point with band energies (12 atoms, 64 k-points, bands at 11 k-points): 63 s on 16 vCPUs (Intel Xeon).", "r²SCAN+rVV10 single point with independent-particle optics (12 atoms, 64 k-points, 134 bands, k·p interpolation between the k-points): 2.2 min on 4 vCPUs (Intel Xeon).", "r²SCAN+rVV10 single point with independent-particle optics (12 atoms, 64 k-points, 1 k-point for the optics, 19 empty bands): 48 s on 4 vCPUs (Intel Xeon).", "Together these used 29 vCPU-minutes."]}}